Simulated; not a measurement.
{"material": "amorphous Zn₅₇Sn₁₉Ga₁₂In₁₂ oxide", "family": "amorphous oxide semiconductors", "design": {"base": "Zn", "second": "In", "second_percent": 12, "third": "Ga", "third_percent": 12, "fourth": "Sn", "fourth_percent": 19}, "nominal_atomic_percent": {"Ga": 5.19, "In": 5.19, "O": 56.71, "Sn": 8.23, "Zn": 24.68}, "method": "One cell of this glass, which learned potentials quenched from the melt and DFT then relaxed. One cell's values scatter about the glass's. Springs kept the hot anions from pairing. So fast a quench leaves more disorder than a real glass has, and the composition may really crystallise or unmix. VASP then calculated the cells in r²SCAN+rVV10 at one k-point, without spin. A cell counts as relaxed if no force is over 0.15 eV/Å. A learned potential proposes how the ions follow a strain or a field, and directions in which it slides are pinned. That can leave one cell's modulus a fifth too high. The moduli are Voigt's averages, an upper bound. Neighbours are counted within 1.32 times the cation's usual distance to its three nearest anions, and their means are over the cations. The mean bond length averages each kind of bond's median. The formation energy is from the elements' crystals and molecules, whose runs had their own cutoff and k-meshes, with no correction. The electrons' responses are plain r²SCAN's. The spectrum is of independent electrons on a finer mesh, with the empty bands raised by HSE06's shift. Tauc's line is fitted where α is 30,000 to 200,000 per cm, and no gap is given where it ends well below the cells' lowest transitions. The index is at 633 nm, from ε∞ in a finite field, with that spectrum's dispersion.", "check_against_measurements": {"summary": "Against measurements on dense films and bulk glasses of oxides and oxynitrides, this method's mean error, and its root-mean-square error in a change, were: density 1% low and 5% (45 cases); Young's modulus 18% low and 21% (29 cases); index 1% high and 3% (34 cases); dielectric constant κ 3% low and 37% (76 cases); Tauc gap 13% low and 23% (31 cases, and 1 with no value). Over amorphous materials of all sorts, they were 1% high and 2% for 50 bond lengths, and 1% high and 13% for 53 coordination numbers. No formation energy or thermal conductivity was compared.", "properties": {"density": {"bar": "met", "least_change_taken_as_resolved": "12%"}, "Young's modulus": {"bar": "missed, with an error in a change of 21% (23% among films), against a bar of 11% and 64% for predicting no change", "least_change_taken_as_resolved": "26%"}, "refractive index": {"bar": "missed, with an error in a change of 4.1% among films, against a bar of 3.5% and 19% for predicting no change", "least_change_taken_as_resolved": "7%"}, "dielectric constant κ": {"bar": "missed, with an error in a change of 37% (45% among films), against a bar of 15% and 90% for predicting no change", "least_change_taken_as_resolved": "57%"}, "mean bond length": {"bar": "missed, with an error in a change of 2.7% among films, against a bar of 2% and 22% for predicting no change", "least_change_taken_as_resolved": "4%"}, "mean coordination number": {"bar": "missed, with an error in a change of 13% (15% among films), against a bar of 10% and 69% for predicting no change", "least_change_taken_as_resolved": "17%"}}}, "atoms_in_the_cell": {"Ga": 5, "In": 5, "O": 55, "Sn": 8, "Zn": 24}, "density_g_per_cm3": 5.927, "youngs_modulus_gpa": 89.34, "mean_coordination": 4.643, "mean_bond_length_angstrom": 2.013, "formation_energy_ev_per_atom": -1.666, "bulk_modulus_gpa": 83.388, "shear_modulus_gpa": 33.804, "failures": [], "structure_from_the_learned_potential": {"cubic_cell_side_angstrom": 10.683, "positions_angstrom": {"Ga": [[1.57, 1.28, 10.657], [9.566, 8.499, 8.111], [7.597, 1.071, 0.926], [9.787, 5.448, 6.954], [10.17, 6.755, 1.387]], "In": [[1.449, 4.078, 8.418], [1.819, 1.713, 5.865], [6.907, 1.776, 7.804], [0.82, 7.94, 5.555], [4.78, 5.519, 3.419]], "O": [[0.628, 0.602, 1.414], [0.766, 8.838, 3.477], [5.405, 2.119, 9.306], [5.37, 0.808, 6.788], [7.782, 10.646, 10.127], [8.305, 7.967, 9.323], [4.78, 5.582, 5.495], [8.41, 4.84, 5.942], [8.836, 10.111, 7.567], [9.906, 4.986, 0.894], [9.075, 2.177, 0.863], [10.485, 1.961, 6.142], [2.65, 0.941, 4.022], [5.151, 2.764, 4.041], [7.41, 6.951, 0.966], [3.076, 1.953, 1.13], [2.243, 5.515, 9.65], [5.426, 8.441, 6.547], [8.688, 9.206, 4.767], [2.735, 3.406, 4.932], [4.883, 4.616, 10.641], [6.202, 2.025, 1.511], [2.422, 7.926, 7.021], [6.353, 6.092, 8.18], [9.646, 8.512, 1.174], [3.316, 4.445, 2.355], [3.556, 8.449, 4.256], [5.673, 9.319, 0.917], [0.568, 8.508, 8.981], [2.936, 0.073, 9.636], [10.147, 0.542, 3.846], [0.567, 0.737, 9.073], [1.801, 6.469, 4.41], [6.232, 7.583, 3.738], [9.878, 5.083, 8.77], [9.552, 6.481, 3.154], [2.891, 0.171, 6.867], [7.53, 4.396, 10.073], [5.632, 10.207, 4.238], [9.866, 7.29, 6.74], [3.104, 9.35, 1.841], [0.515, 9.871, 6.325], [8.704, 3.026, 3.518], [8.73, 2.336, 8.64], [0.855, 3.132, 10.298], [7.83, 1.443, 5.8], [1.338, 6.597, 1.367], [5.923, 3.579, 7.065], [3.915, 7.789, 9.615], [2.833, 2.813, 7.537], [0.743, 4.776, 6.508], [0.748, 3.625, 2.914], [4.128, 6.976, 2.008], [6.645, 4.95, 2.738], [7.909, 10.228, 2.048]], "Sn": [[7.658, 8.852, 0.401], [4.997, 8.921, 2.795], [9.481, 0.198, 5.791], [2.297, 7.606, 2.788], [1.624, 9.983, 8.124], [9.382, 3.577, 10.133], [9.584, 9.558, 2.933], [3.291, 2.599, 3.096]], "Zn": [[9.607, 4.558, 2.894], [5.748, 4.218, 8.938], [1.798, 10.555, 2.719], [3.75, 6.152, 0.135], [4.243, 3.649, 6.137], [1.284, 4.632, 4.587], [3.879, 7.279, 5.835], [7.678, 6.659, 2.964], [6.842, 8.787, 5.214], [4.002, 1.323, 8.232], [6.511, 5.182, 0.832], [3.917, 9.445, 10.677], [7.983, 6.11, 9.318], [2.066, 7.17, 8.792], [6.856, 3.028, 3.01], [6.592, 5.307, 6.392], [4.745, 2.613, 0.361], [6.027, 1.288, 4.966], [9.366, 0.57, 9.129], [5.264, 7.639, 8.276], [8.953, 3.055, 5.449], [10.269, 1.992, 2.487], [1.449, 4.492, 1.162], [4.365, 10.005, 5.88]]}}, "structure_relaxed_by_dft": {"cubic_cell_side_angstrom": 10.658, "positions_angstrom": {"Ga": [[1.558, 1.259, 10.621], [9.528, 8.502, 8.081], [7.552, 1.074, 0.922], [9.757, 5.452, 6.942], [10.147, 6.747, 1.36]], "In": [[1.449, 4.044, 8.396], [1.819, 1.709, 5.854], [6.906, 1.749, 7.792], [0.81, 7.921, 5.529], [4.777, 5.508, 3.435]], "O": [[0.604, 0.564, 1.397], [0.767, 8.823, 3.463], [5.418, 2.077, 9.304], [5.373, 0.775, 6.776], [7.747, 10.635, 10.084], [8.246, 7.964, 9.274], [4.757, 5.566, 5.505], [8.389, 4.852, 5.908], [8.787, 10.116, 7.54], [9.888, 4.966, 0.897], [9.043, 2.168, 0.854], [10.466, 1.968, 6.126], [2.665, 0.932, 4.019], [5.138, 2.778, 4.052], [7.417, 6.93, 0.966], [3.047, 1.946, 1.127], [2.224, 5.468, 9.653], [5.412, 8.427, 6.538], [8.669, 9.19, 4.743], [2.726, 3.397, 4.923], [4.869, 4.6, 10.616], [6.155, 2.015, 1.544], [2.392, 7.918, 7.029], [6.323, 6.074, 8.168], [9.63, 8.509, 1.144], [3.324, 4.441, 2.342], [3.55, 8.444, 4.263], [5.664, 9.276, 0.895], [0.549, 8.484, 8.977], [2.937, 0.064, 9.605], [10.134, 0.548, 3.831], [0.579, 0.721, 9.022], [1.809, 6.453, 4.398], [6.218, 7.559, 3.741], [9.836, 5.111, 8.765], [9.557, 6.485, 3.15], [2.884, 0.161, 6.831], [7.505, 4.372, 10.058], [5.628, 10.194, 4.211], [9.826, 7.289, 6.705], [3.106, 9.334, 1.836], [0.496, 9.841, 6.32], [8.698, 3.024, 3.513], [8.733, 2.342, 8.597], [0.838, 3.106, 10.257], [7.814, 1.456, 5.778], [1.348, 6.592, 1.352], [5.929, 3.553, 7.052], [3.882, 7.76, 9.598], [2.849, 2.802, 7.526], [0.743, 4.766, 6.501], [0.765, 3.606, 2.895], [4.129, 6.961, 2.021], [6.64, 4.946, 2.748], [7.882, 10.201, 2.036]], "Sn": [[7.638, 8.832, 0.38], [4.997, 8.899, 2.784], [9.455, 0.21, 5.766], [2.297, 7.596, 2.779], [1.64, 9.926, 8.093], [9.356, 3.573, 10.103], [9.567, 9.544, 2.912], [3.286, 2.6, 3.091]], "Zn": [[9.589, 4.557, 2.891], [5.73, 4.194, 8.913], [1.798, 10.539, 2.714], [3.74, 6.136, 0.153], [4.24, 3.634, 6.133], [1.277, 4.62, 4.577], [3.862, 7.264, 5.844], [7.676, 6.646, 2.972], [6.831, 8.765, 5.22], [4.009, 1.295, 8.212], [6.498, 5.166, 0.84], [3.907, 9.422, 10.65], [7.956, 6.095, 9.295], [2.026, 7.136, 8.813], [6.852, 3.024, 3.026], [6.575, 5.296, 6.38], [4.721, 2.609, 0.358], [6.014, 1.29, 4.96], [9.357, 0.575, 9.122], [5.251, 7.636, 8.27], [8.945, 3.065, 5.446], [10.248, 1.992, 2.469], [1.459, 4.488, 1.132], [4.331, 9.977, 5.82]]}}, "run_times": ["melt and quench on the learned potential PET-MAD-S 1.6 (with VASP's single points, to correct its pressure), 6 runs (97 atoms): 2,633 to 7,904 s each on 16 vCPUs (AMD EPYC).", "r²SCAN+rVV10 relaxation in VASP, 6 runs (97 atoms): 1,095 to 5,827 s each on 16 vCPUs (AMD EPYC).", "r²SCAN response to a field in VASP, 4 runs (97 atoms): 2,066 to 3,424 s each on 16 vCPUs (AMD EPYC, Intel Xeon).", "r²SCAN+rVV10 force constants in VASP, 4 runs (97 atoms): 1,429 to 3,803 s each on 16 vCPUs (AMD EPYC, Intel Xeon).", "r²SCAN+rVV10 elastic constants in VASP, with no result: 4,606 s on 16 vCPUs (Intel Xeon).", "HSE06 levels in VASP, 4 runs (97 atoms): 305 to 437 s each on 16 vCPUs (AMD EPYC).", "r²SCAN optical spectrum in VASP, 4 runs (97 atoms): 1,420 to 2,931 s each on 16 vCPUs (AMD EPYC).", "r²SCAN+rVV10 elastic constants in VASP, 5 runs (97 atoms): 2,414 to 4,445 s each on 16 vCPUs (AMD EPYC)."]}